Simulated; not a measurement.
{"formula": "Pd8SiSb2", "space_group": "C2/m", "property": "optical response and colour of a metal", "method": {"name": "r²SCAN", "program": "dft", "known_error": "In our tests on 21 metals, its reflectance near 633 nm missed the measured one by 4 percentage points in the median, but by 19 to 28 in copper, TiN and AuAl₂, and in an earlier test by 38 in VN."}, "notes": ["The spectrum is that of independent particles, without local fields or spin–orbit coupling. The free electrons' damping isn't calculated, but taken as 0.1 eV. The transitions between bands are smeared by 0.1 eV, and their lifetimes, which would smooth peaks and dips, are left out.", "A reflectance is a flat surface's at normal incidence, and the colour is that of its mirror reflection in daylight. They and ε are means over polarisations. The film is free-standing and has that mean ε, and the sunlight is AM1.5G. The sphere is far smaller than the wavelength, and a value for a range is a mean over photon energy.", "The lowest plasmon is taken as the first energy at which ε₁ rises through zero with an ε₂ under 2, or under 5 if that zero is sharp."], "values": {"unscreened_plasma_energy_of_free_electrons_eV": 4.32, "least_unscreened_plasma_energy_over_polarisations_eV": 3.09, "polarisation_of_plasmon_and_onset": "in the direction in which the crystal conducts best", "lowest_plasmon_eV": null, "interband_onset_eV": null, "reflectance_percent": {"450 nm": 48, "550 nm": 53, "633 nm": 58, "650 nm": 59}, "permittivity_at_633_nm": {"ε1": -5.3, "ε2": 16}, "interband_ε2": {"0.5 eV": 50, "0.75 eV": 40, "1 eV": 34, "1.25 eV": 36, "1.5 eV": 26, "2 eV": 15, "3 eV": 10, "5 eV": 7.1}, "plasmonic_quality_−ε1/ε2_at_633_nm": 0.34, "colour_CIELAB": {"L*": 78, "a*": 2, "b*": 5, "C*": 5}, "sunlight_absorbed_by_an_opaque_piece_percent": 40, "daylight_through_a_10_nm_film_percent": 30, "width_of_hyperbolic_range_eV": 0.0, "absorption_of_a_small_sphere_in_water_um2_per_um3": {"400 to 700 nm": 21, "700 to 1350 nm": 4.9}, "mean_interband_ε2_from_800_to_2500_nm": 36}, "structure": {"cell": {"a": 14.626, "b": 4.33, "c": 5.986, "beta": 110.68}, "sites": [["Pd", "4i", 0.0976, 0, 0.4165], ["Pd", "4i", 0.1532, 0, 0.9394], ["Pd", "4i", 0.3062, 0, 0.7382], ["Pd", "4i", 0.482, 0, 0.2093], ["Si", "2a", 0, 0, 0], ["Sb", "4i", 0.3228, 0, 0.3164]], "relaxed_in": "r²SCAN", "starting_structure": "a calculated one from the Alexandria database"}, "ground_state": {"method": "r²SCAN", "program": "dft", "energy_above_hull_meV_per_atom": 38, "magnetic_order": "none"}, "notes_on_the_results": {"notes": ["The free electrons' plasma energy is 4.32 eV (5.3 along b, 4.3 nearly perpendicular to the ab plane and 3.1 at 9° from a). The plasmon is given for light polarised in the direction in which the crystal conducts best. That polarisation's ε₁ first rises through zero at 3.52 eV, but with an ε₂ of 8.1 that is too damped to count as a plasmon. That polarisation has no plasmon up to 24 eV.", "For light polarised in the direction in which the crystal conducts best, the ε₂ of the transitions between bands is already over 1 at 0.3 eV, the lowest energy that is looked at, so no onset is given.", "At 633 nm, by axis, ε is −10 + 15i at 7° from c, −4.3 + 13i along b and −1.4 + 19i nearly perpendicular to the bc plane. Depending on the polarisation, the reflectance runs from 55 to 65%, a contrast of 11 points by the unrounded values.", "The absorption of a small sphere of it in water has no strong, clear peak between 0.5 and 5 eV, but rises to 60 μm² per μm³ by 5 eV. The sphere's plasmon needs ε₁ near −3.5 and a small ε₂.", "From 4.94 eV to 6.70 eV, ε₁ is negative for one polarisation and positive for another, and that is the widest of several such stretches. But to count as hyperbolic it has to be larger in size than ε₂ in both, and no such range is 0.05 eV wide. Within that stretch it comes nearest at 5.88 eV, where ε is −0.34 + 5.8i at 6° from a and 0.43 + 5.7i nearly perpendicular to the ab plane."]}, "run_times": {"this_property": ["r²SCAN single point with independent-particle optics (11 atoms, 384 k-points, 185 bands, k·p interpolation between the k-points): 1.7 min on 16 vCPUs (AMD EPYC)."]}}